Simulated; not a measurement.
{"formula": "Sc6FeCu5", "space_group": "Immm", "property": "electric field gradients and quadrupole couplings", "method": {"name": "r²SCAN", "program": "dft", "known_error": "In our tests on 74 crystals, none a known magnet or with a U, 83 quadrupole couplings lay typically 10% from the measured ones, but small ones can be far off, and in four salts with nearly degenerate d orbitals Fe's Mössbauer splittings were mostly 1.6 to 3 times too large."}, "notes": ["The gradients are those of the magnetic state, whose order, uneven filling of the orbitals or slight distortion can give a site a gradient or an asymmetry that the structure's symmetry forbids. An NQR line leaves out the hyperfine field of that order, which would split it.", "The remaining notes are on the crystal's structure and ground state.", "r²SCAN puts the magnetic metals Cr, Fe and Co too low in energy beside many of their compounds, so one that has been made can seem unstable, most of all where that element is among its competing phases.", "r²SCAN can give a metal moments that are too large, or that the real one lacks, and can choose the wrong order."], "caution": "Some of these results are doubtful; see the notes after them.", "structure": {"cell": {"a": 4.567, "b": 6.426, "c": 13.721}, "sites": [["Sc", "4g", 0, 0.2436, 0], ["Sc", "8l", 0, 0.2535, 0.3359], ["Fe", "2b", 0, 0.5, 0.5], ["Cu", "2c", 0.5, 0.5, 0], ["Cu", "4i", 0, 0, 0.165], ["Cu", "4j", 0.5, 0, 0.3329]], "relaxed_in": "r²SCAN", "starting_structure": "a calculated one from the Alexandria database"}, "values": {"sites": null}, "ground_state": {"method": "r²SCAN", "program": "dft", "energy_above_hull_meV_per_atom": 46, "magnetic_order": "antiferromagnetic"}, "notes_on_the_results": {"notes": ["The gradients are for atoms at rest. Vzz is the tensor's principal value of largest size, in 10²¹ V/m², and η its asymmetry. C_Q is the size of eQVzz/h, for ⁶³Cu, which has spin 3/2 and Q = −220 mb (Stone, IAEA, INDC(NDS)-0833, 2021). A site's number counts its element's sites in the structure's order. None is given as a value, since a gradient at Cu didn't settle.", "At Cu1, Vzz = −1.35 along b and η = 0.26, so ⁶³Cu has C_Q = 7.21 MHz and its NQR line at 3.64 MHz.", "At Cu2, Vzz = +1.10 along b and η = 0.53, so ⁶³Cu has C_Q = 5.85 MHz and its NQR line at 3.06 MHz. A coarser mesh of k-points changes it by 6%.", "The gradient at Cu3 didn't settle, since its Vzz of about +0.15 changes by 0.07 on a coarser mesh of k-points.", "By Löwdin's projections, Cu1's d orbitals hold 9.68 electrons, and dxy + dx²−y² − (dxz + dyz)/2 − dz² is +0.01, with z along the axis of Vzz; Cu2's d orbitals hold 9.68 electrons, and dxy + dx²−y² − (dxz + dyz)/2 − dz² is 0.00, with z along the axis of Vzz. These counts move charge from anions to cations, so they compare only between sites with like neighbours, and to about 0.03 electron. A positive imbalance makes Vzz more positive, but uneven p orbitals, which aren't counted, often outweigh it.", "Vzz at other sites: Sc1 −0.77, Sc2 −0.91, Fe +0.76.", "At another element's site that isn't called unsure, a coarser mesh of k-points may change the gradient by up to a quarter, or by 0.04 × 10²¹ V/m² where it is small."]}, "run_times": {"this_property": ["r²SCAN single point with electric field gradients, 2 runs (24 atoms, spin-polarised): 2.4 min (240 k-points) and 4.0 min (480 k-points) on 16 vCPUs (AMD EPYC).", "r²SCAN single point (24 atoms, 240 k-points, spin-polarised): 3.0 min on 16 vCPUs (AMD EPYC).", "Together these used 2.5 vCPU-hours."]}}